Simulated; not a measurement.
{"formula": "Gd2GeI2", "space_group": "P-3m1", "property": "lattice thermal conductivity", "of": {"temperature_K": 300}, "method": {"name": "the phonons' Boltzmann equation with three-phonon, four-phonon and isotope scattering but none by spins, and wave-like tunnelling between branches, on forces from r²SCAN+rVV10", "program": "The DFT code, phono3py 4.13 and FourPhonon 1.3, with our own scripts for the force constants", "known_error": "In our test of r²SCAN+rVV10 near 300 K on 14 crystals of layers or chains, and none of molecules, it was typically a factor of 1.4 from the measured value, and mostly too high. None of those was a metal or a magnet, or held hydrogen."}, "notes": ["The crystal is taken as perfectly ordered, and any mixing of its elements on one kind of site, as in a solid solution, would usually lower the conductivity, and greatly if their masses differ widely.", "The conductivity is a mean over directions, for the perfect lattice as it is at 0 K, whether or not that survives to this temperature.", "Across weak bonds the value is the least sure: in three layered crystals, other random supercells moved it by 11 to 24%, and the ratio of the best direction to the worst by up to 37%.", "The strongest bonds set the cubic forces' share, which says little of a loosely held atom.", "The carriers' medians are weighted by the heat that each mode carries, and that of the free path needn't be the product of the other two. These medians follow whichever modes still carry the heat, so more scattering can raise them.", "The carriers' speed along a direction is only its part that way, and the figures that name no direction are of the mean.", "Branches are counted from the lowest at each wavevector.", "The phonons' mesh has 2,527 wavevectors, and a listed mode's share of the heat is that of all its equivalent wavevectors together. The modes nearest Γ also stand for the longer waves that the mesh misses, so their shares, and those of the lowest frequencies, depend on the mesh.", "Tunnelling between branches is in the conductivity, and is left out of the shares of the heat and of the medians.", "The grains' walls are taken to scatter every phonon. The values by axis within one grain include tunnelling.", "The heat capacity and the diffusivity too are the vibrations' alone.", "Wavevectors q are in the reciprocal axes of the conventional cell.", "The values leave out spin–orbit coupling.", "The remaining notes are on the crystal's structure and ground state.", "r²SCAN+rVV10 can choose the wrong magnetic order, or give one to a crystal that really has none."], "caution": "Some of these results are doubtful; see the notes after them.", "structure": {"cell": {"a": 4.253, "c": 10.645}, "sites": [["Gd", "2d", "1/3", "2/3", 0.1484], ["Ge", "1a", 0, 0, 0], ["I", "2d", "1/3", "2/3", 0.6627]], "relaxed_in": "r²SCAN+rVV10", "starting_structure": "a calculated one from the Open Quantum Materials Database"}, "values": {"conductivity_W_per_m_K": 5.2, "conductivity_by_axis_W_per_m_K": {"a": 7.3, "b": 7.3, "c": 0.88}, "isotopically_pure_conductivity_W_per_m_K": 5.3, "conductivity_in_100_nm_grains_W_per_m_K": 3.4, "conductivity_by_axis_within_one_100_nm_grain_W_per_m_K": {"a": 4.8, "b": 4.8, "c": 0.48}, "frequency_below_which_heat_is_carried_in_100_nm_grains_cm-1": {"50%": 53, "90%": 116}, "percent_of_heat_by_the_lowest_three_branches_in_100_nm_grains": 69, "lattice_thermal_diffusivity_mm2_per_s": 4.3, "isochoric_heat_capacity_MJ_per_m3_K": 1.21, "heat_carriers": {"median_free_path_nm": 38, "median_speed_km_per_s": 1.7, "median_lifetime_ps": 23, "percent_of_heat_capacity_that_carries_half_the_heat": 3.4}, "heat_carriers_along_the_best_direction": {"median_speed_km_per_s": 1.4, "median_lifetime_ps": 23, "percent_of_heat_capacity_that_carries_half_the_heat": 2.5}, "heat_carriers_along_the_worst_direction": {"median_speed_km_per_s": 0.96, "median_lifetime_ps": 75, "percent_of_heat_capacity_that_carries_half_the_heat": 0.16}, "frequency_below_which_heat_is_carried_cm-1": {"50%": 44, "90%": 102}, "percent_of_heat_by_frequency_cm-1": {"0 to 20": 22, "20 to 40": 21, "40 to 60": 28, "60 to 80": 15, "80 to 100": 3, "100 to 120": 5, "120 to 140": 2, "over 140": 4}, "percent_of_heat_by_branch": {"1": 23, "2": 26, "3": 29, "4": 3, "5": 3, "6": 3, "7 to 15": 13}, "modes_that_carry_the_most_heat": [{"branch": 3, "at": "q = (1/19, 0, 0)", "equivalent_wavevectors": 6, "frequency_cm-1": 16, "speed_km_per_s": 3.3, "lifetime_ps": 150, "percent_of_heat": 3.5}, {"branch": 3, "at": "q = (1/19, 0, 1/7)", "equivalent_wavevectors": 6, "frequency_cm-1": 17, "speed_km_per_s": 3.0, "lifetime_ps": 120, "percent_of_heat": 2.1}, {"branch": 2, "at": "q = (1/19, 0, 0)", "equivalent_wavevectors": 6, "frequency_cm-1": 10, "speed_km_per_s": 2.0, "lifetime_ps": 200, "percent_of_heat": 1.7}, {"branch": 3, "at": "q = (0, 1/19, 1/7)", "equivalent_wavevectors": 6, "frequency_cm-1": 17, "speed_km_per_s": 3.0, "lifetime_ps": 94, "percent_of_heat": 1.6}, {"branch": 3, "at": "q = (1/19, 1/19, 1/7)", "equivalent_wavevectors": 12, "frequency_cm-1": 27, "speed_km_per_s": 3.0, "lifetime_ps": 46, "percent_of_heat": 1.3}, {"branch": 2, "at": "q = (0, 1/19, 1/7)", "equivalent_wavevectors": 6, "frequency_cm-1": 11, "speed_km_per_s": 1.8, "lifetime_ps": 170, "percent_of_heat": 1.1}, {"branch": 1, "at": "q = (0, 1/19, 1/7)", "equivalent_wavevectors": 6, "frequency_cm-1": 10, "speed_km_per_s": 1.7, "lifetime_ps": 170, "percent_of_heat": 0.9}, {"branch": 3, "at": "q = (1/19, 1/19, 2/7)", "equivalent_wavevectors": 12, "frequency_cm-1": 28, "speed_km_per_s": 2.8, "lifetime_ps": 40, "percent_of_heat": 0.8}], "heat_capacity_weighted_anharmonic_linewidth_percent_of_frequency": 0.7, "cubic_forces_at_classical_thermal_displacements_percent_of_harmonic": 20, "four_phonon_percent_of_heat_carrying_phonons_scattering": 9, "tunnelling_percent_of_conductivity": 1}, "ground_state": {"method": "r²SCAN+rVV10", "program": "dft", "energy_above_hull_meV_per_atom": 0, "magnetic_order": "antiferromagnetic"}, "notes_on_the_results": {"notes": ["The force constants were fitted to the forces in 68 randomly displaced supercells, without the long-range forces of Born charges, which couldn't be calculated.", "The forces are those of the antiferromagnetic state that was calculated, at 0 K. Its spins then have less symmetry than the crystal, so the fit averages the force constants over their domains, and misses the harmonic forces by 1.1%. Heat that the spins carry is left out, and so is their scattering of phonons. That scattering would lower the lattice's part, above all where the spins are disordered. In our test at 300 K, MnF₂, MnO and MnTe, and NiO and Fe₂O₃ with a U, came out at 0.7 to 1.4 times their measured conductivities, but Cr₂O₃ at 3.4 times.", "The conductivity would be 13% higher without four-phonon scattering, and 5% lower in the relaxation-time approximation.", "Our own correction for the longest sound waves, which phono3py's mesh samples poorly, gives 6% of the conductivity.", "By the fitted force constants, the lowest optical mode at Γ is 56 cm⁻¹, moving the atoms mostly perpendicular to c, with 82% of its kinetic energy on I and 18% on Gd; and the lowest mode of the waves that double the cell, at A, is 12 cm⁻¹, moving the atoms mostly perpendicular to c, with 51% of its kinetic energy on Gd, 37% on I and 12% on Ge. Under 40 cm⁻¹ the fit can be off by tens of cm⁻¹, and can hide a weak instability. A mode can be low because its atoms are heavy, so these shares needn't show which atom is held most loosely.", "A separate calculation of its harmonic spectrum, by frozen waves, found no imaginary mode at its own wavevectors.", "The remaining notes are on the crystal's structure and ground state.", "In r²SCAN+rVV10, a gap as narrow as this crystal's is often half the real one, or less."]}, "run_times": {"this_property": ["Drawing of randomly displaced supercells: 1 s on 4 vCPUs (AMD EPYC).", "r²SCAN+rVV10 single point, 72 runs (spin-polarised): from 69 s (30 atoms, 24 k-points) to 8.2 min (50 atoms, 18 k-points) on 16 vCPUs (Intel Xeon), summing to 3.2 h.", "PBEsol single point, 2 runs (10 atoms, spin-polarised): 11 s (30 k-points) and 36 s (128 k-points) on 4 vCPUs (Intel Xeon).", "PBEsol relaxation, 2 runs (10 atoms, spin-polarised): 13 s (120 k-points, 2 steps) and 15 s (60 k-points, 6 steps) on 16 vCPUs (Intel Xeon).", "PBEsol single point with band energies, 5 runs (10 atoms, 120 k-points, spin-polarised): from 10 s (bands at 15 k-points) to 33 s (bands at 128 k-points) on 16 vCPUs (Intel Xeon), summing to 1.7 min.", "PBEsol single point with band energies (10 atoms, 120 k-points, bands at 8 k-points, spin-polarised): 31 s on 4 vCPUs (Intel Xeon).", "phono3py and FourPhonon, phonon Boltzmann transport with three-phonon scattering and randomly sampled four-phonon processes, after a fit of force constants to given forces (5 atoms, 2,527 three-phonon q-points): 2.3 min on 16 vCPUs (AMD EPYC).", "Together these used 53 vCPU-hours."]}}